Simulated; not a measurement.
{"step": "CH3NCH2* → CH3NCH* + H*", "face": "Co(0001)", "about": "Part of a network of reactions for the thermal atomic layer deposition of Co on itself. The slab was cut from the crystal at rev-vdW-DF2's lattice (a = 2.478, c = 4.003 Å), and is 6.0 Å thick, with its lowest 50% of atoms held. It's a magnet in rev-vdW-DF2, with up to 1.7 μB on an atom, and the learned potentials that proposed its structures take no spin. In rev-vdW-DF2's tests of this slab with Cl, CO and an adatom, a finer k-mesh than the energies' moved an energy of adsorption by up to 0.02 eV (1.2%), a wider cell (where the site was the same) by 0.01 eV (0.7%), and more held layers by 0.02 eV (0.9%), where the percentages are of those energies' mean size. r²SCAN+rVV10 makes the clean slab a stronger magnet than rev-vdW-DF2 does (1.80 μB an atom against 1.67), and can stand apart on it: counted from CH₄ and H₂, it puts a C atom 0.67 eV higher, against at most 0.13 on the pure metals without spin.", "method": "Plane-wave PAW DFT in our DFT code. rev-vdW-DF2 made the structures and vibrations, from starts that learned potentials proposed, and r²SCAN+rVV10, optB88-vdW and RPBE are single points on those structures. optB88-vdW is close kin to rev-vdW-DF2, so their agreement shows little, and RPBE has no dispersion, so it binds large fragments too weakly. A star marks what is adsorbed. Each fragment is alone in its cell on a clean face, where a film that grows is crowded and rough. Energies are electronic, with no zero-point energy unless they say so. The slab is Co64, with its lowest 32 atoms held, in a cell of 0.85 nm² by 22.5 Å, with a dipole correction. Its k-mesh is 2×2 shifted for structures and 3×3 shifted for energies, which are extrapolated from a Gaussian smearing of 0.2 eV. Each energy had a search for lower electronic states. rev-vdW-DF2's also tested for a magnet, and the other methods have spin only where it found one. Wavenumbers are with the slab held still, so by the reduced mass the stretch of a bond to one of its atoms is too low, by up to about half where that atom is much the lighter. Reactants and products are each at their lowest found, and apart, from runs that aren't among those timed here. Free molecules and solids were relaxed in rev-vdW-DF2 too, in cells and meshes of their own, and each method has one cutoff for them and the slab. Atoms count as bonded within 1.22 times the sum of their covalent radii plus 0.1 Å, and hollows of different stacking aren't told apart.", "search": "The learned potential PET-MAD began 18 scans and 40 guesses with the bonds half made, and refined the lowest, which it also tried at 24 other places. Another learned potential climbed from 32 copies of the lowest tops. DFT tried 1 of the lowest paths, and a lower one may exist. Moves between sites and conformers are taken to be faster than the step. One calculator jumped between all these structures, which is the likely cause of any warning on its trajectory's energy.", "known_errors": ["Against 15 barriers of small molecules on Ru, Rh, Ir and NiAl, derived from measurements (three are those of functionals that match molecular beams, one of them RPBE), the mean absolute error was 0.41 eV (46% of the mean size) in rev-vdW-DF2, 0.50 (55%) in r²SCAN+rVV10, 0.35 (39%) in optB88-vdW and 0.16 (18%) in RPBE. On average rev-vdW-DF2 put the 7 from the gas 0.56 eV (77%) too low, the 5 splittings on the surface 0.29 eV (31%) too low and the 3 recombinations 0.28 eV (22%) too high. In rev-vdW-DF2, 29 differences between them of over 0.2 eV (0.87 on average) were 58% off, and 86% had the right sign. So rev-vdW-DF2 missed our pass mark (0.2 eV and 25%, with differences under 50% off and 85% right in sign). RPBE met it. Trends between faces are barely tested. No measured case had a halogen, a precursor or a large ligand, or was on Mo or a silicide.", "A random 162 steps were searched again on PET-MAD alone, about three times as hard and from another seed. In rev-vdW-DF2 its top was over 0.1 eV lower (about 14% of a typical barrier) in 24, and that much higher in 11. Only 10 of the lower ones were converged saddles that lead to the products, and those were at most 0.5 eV lower.", "As a test of the program alone, VASP made r²SCAN+rVV10 single points on the same structures for 1099 steps of smaller fragments without spin. Its barriers differed from our DFT code's by a mean 0.004 eV (0.6% of their mean size), and by at most 0.03."], "outcome": "The top is a saddle that was converged on DFT's forces, with a negative curvature along its mode. DFT relaxations from its two sides gave the structures before and after it. Those could stop at 0.05 eV/Å, so either may be a shelf and no true minimum.", "top_above_the_reactants_eV": {"rev-vdW-DF2": 0.17, "r²SCAN+rVV10": 0.26, "optB88-vdW": 0.2, "RPBE": 0.21, "range": "0.09 eV, 43% of their mean size (0.09 eV without RPBE)"}, "top_above_the_free_molecule_eV": {"rev-vdW-DF2": -1.32, "r²SCAN+rVV10": -1.42, "optB88-vdW": -1.19, "RPBE": -0.12, "range": "1.30 eV, 128% of their mean size (0.23 eV without RPBE)", "signs": "agree"}, "reaction_energy_eV": {"rev-vdW-DF2": -0.39, "r²SCAN+rVV10": -0.3, "optB88-vdW": -0.38, "RPBE": -0.37, "range": "0.09 eV, 25% of their mean size (0.09 eV without RPBE)", "signs": "agree"}, "rates": {"about": "By transition-state theory, at kT/h over the highest in free energy of the top and the two sides, with no tunnelling, diffusion or count of equivalent paths. Where two fragments meet, a constant is per site, and is to be multiplied by both coverages. The adsorbate's atoms vibrate harmonically on a rigid slab, with imaginary modes and those under 50 cm⁻¹ raised to that, which understates the entropy of what is loosely bound.", "°C": [200, 300, 400], "forward": {"rev-vdW-DF2_zero_point_change_to_the_top_eV": -0.11, "rev-vdW-DF2_prefactor_over_the_top_at_300_°C_per_s": "1.1e+13", "log10_rate_constant_per_s": {"rev-vdW-DF2": [12.3, 12.5, 12.6], "r²SCAN+rVV10": [11.4, 11.7, 12.0], "optB88-vdW": [12.0, 12.2, 12.4], "RPBE": [11.8, 12.1, 12.3], "range": [0.9, 0.8, 0.6], "range_without_RPBE": [0.9, 0.8, 0.6]}}, "backward": {"rev-vdW-DF2_zero_point_change_to_the_top_eV": -0.01, "rev-vdW-DF2_prefactor_over_the_top_at_300_°C_per_s": "7.4e+12", "log10_rate_constant_per_s": {"rev-vdW-DF2": [6.9, 8.0, 8.8], "r²SCAN+rVV10": [7.1, 8.1, 8.9], "optB88-vdW": [6.7, 7.9, 8.6], "RPBE": [6.8, 7.9, 8.7], "range": [0.4, 0.2, 0.3], "range_without_RPBE": [0.4, 0.2, 0.3]}}, "from_the_gas": {"about": "Of an ideal gas that is trapped at every collision, and then either leaves or takes this step, on 15 sites a nm².", "collisions_per_site_and_s_at_10_Pa": [12000.0, 11000.0, 10000.0], "log10_chance_per_collision": {"rev-vdW-DF2": [0.0, 0.0, 0.0], "r²SCAN+rVV10": [0.0, 0.0, 0.0], "optB88-vdW": [0.0, 0.0, 0.0], "RPBE": [-2.7, -3.0, -3.2], "range": [2.7, 3.0, 3.2], "range_without_RPBE": [0.0, 0.0, 0.0]}}}, "in_rev-vdW-DF2": {"apart": {"CH3NCH2*": "C to 2 Co; H to 1 Co; N to 2 Co", "CH3NCH*": "C to 2 Co; N to 2 Co", "H*": "H to 3 Co"}, "along_the_path": {"before": {"eV_against_the_top_on_the_structures_mesh": -0.16, "parting_C1–H3_Å": 1.16, "bonded": "C to 2 Co; H to 1 Co; N to 2 Co"}, "top": {"eV_against_the_top_on_the_structures_mesh": 0.0, "parting_C1–H3_Å": 1.52, "bonded": "C to 2 Co; H to 1 Co; N to 2 Co"}, "after": {"eV_against_the_top_on_the_structures_mesh": -0.5, "parting_C1–H3_Å": 2.57, "bonded": "C to 2 Co; H to 3 Co; N to 2 Co"}}, "at_the_top": {"bonds_to_the_slab_Å": {"C1–Co(s)": [1.9, 2.08], "H3–Co(s)": [1.54], "N4–Co(s)": [1.97, 2.02]}, "own_bonds_Å": {"C1–H2": 1.1, "C1–N4": 1.37, "N4–C5": 1.47, "C5–H6": 1.1, "C5–H7": 1.1, "C5–H8": 1.1}, "bader_charge_e": -0.54, "bader_charges_e": {"C1": 0.17, "H2": 0.05, "H3": -0.06, "N4": -1.09, "C5": 0.32, "H6": 0.02, "H7": 0.02, "H8": 0.03}, "work_function_eV": {"clean": 5.21, "with_it": 4.29}, "d_band_centre_of_the_bonded_atoms_when_clean_eV": -1.39, "moment_of_the_cell_μB": {"clean": 106.89, "with_it": 105.27}, "largest_move_of_a_slab_atom_Å": 0.11, "wavenumbers_cm-1": "794i 122 145 166 229 265 332 393 567 656 880 949 1076 1090 1220 1258 1393 1418 1430 1784 2914 2956 2984 3000", "structure_Å": "C1 0.00 0.00 1.59; H2 -0.05 -0.67 2.46; H3 1.49 0.26 1.50; N4 -0.74 1.15 1.64; C5 -1.47 1.50 2.86; H6 -1.87 0.60 3.36; H7 -2.31 2.17 2.61; H8 -0.79 2.03 3.55; Co(s) -1.45 0.04 0.11; Co(s) 1.09 -0.02 0.04; Co(s) -0.23 2.23 0.08"}}, "notes": ["No barrier was sought between the gas and its adsorbed state."], "run_times": ["a search for a fragment's poses with the learned potential PET-MAD (72 atoms): 319 s on 16 vCPUs (Intel Xeon).", "a search for a step's saddles with the learned potential PET-MAD (72 atoms): 897 s on 16 vCPUs (Intel Xeon).", "rev-vdW-DF2 search for a saddle and its ends in our DFT code, with the learned potential PET-MAD choosing the steps (72 atoms): 476 s on 16 vCPUs (AMD EPYC).", "rev-vdW-DF2 relaxation of a slab in our DFT code (64 atoms): 82 s on 16 vCPUs (Intel Xeon).", "rev-vdW-DF2 single point on a slab in our DFT code, with a search for lower electronic states, 3 runs (64 to 72 atoms): 138 to 308 s each on 16 vCPUs (Intel Xeon).", "r²SCAN+rVV10 single point on a slab in our DFT code, with a search for lower electronic states, 2 runs (64 to 72 atoms): 241 to 1,070 s each on 16 vCPUs (AMD EPYC, Intel Xeon).", "optB88-vdW single point on a slab in our DFT code, with a search for lower electronic states, 2 runs (64 to 72 atoms): 277 to 520 s each on 16 vCPUs (Intel Xeon).", "RPBE single point on a slab in our DFT code, with a search for lower electronic states, 2 runs (64 to 72 atoms): 124 to 148 s each on 16 vCPUs (AMD EPYC).", "searches for saddles and their ends with a learned potential, and not DFT (72 atoms): 19 s on one shared H100.", "rev-vdW-DF2 force constants of an adsorbate by finite differences in our DFT code, 2 runs (72 atoms): 451 to 661 s each on 16 vCPUs (AMD EPYC)."]}